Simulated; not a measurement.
{"material": "amorphous WO₃", "defect": "Sb in place of W", "method": "These results are calculated by density functional theory, in the hybrid HSE06 unless a key names another functional. The film is modelled by 6 periodic cells, with no surface, which were chosen from 7 for a low energy and a wide gap. First the learned potential PET-MAD-S 1.6 quenched them from the melt at about 70 K/ps, with springs to keep hot anions from pairing. r²SCAN then aged each by keeping whichever of over 100 local disturbances lowered it, and r²SCAN+rVV10 relaxed it to zero stress. Plain r²SCAN then relaxed its atoms once more. Each site is a random W atom of a cell. The film only relaxes about the defect, and isn't melted or annealed with it, so an impurity that was there during growth may be bonded otherwise. Our plane-wave PAW DFT code relaxed each charge at fixed volume and spin, first in r²SCAN (500 eV) from distorted starts and from the neighbouring charges' structures, and then in HSE06 (450 eV) from the best of those, at Γ. Spin–orbit coupling and zero-point motion are left out. Charged cells have Kumagai and Oba's correction, and vertical levels that of Gake et al., both in our own code, with the film's dielectric constants from perturbation theory in r²SCAN, at Γ in one to three of its cells.", "known_error": "In our tests, mostly on vacancies, H and main-group guests in oxides and nitrides, a site's thermodynamic level in HSE06 moved by 0.05 eV in VASP at the same structures (root mean square), by 0.2 in a cell four times as large, and by 0.2 with 60% more starts, which moved a mean of six sites by 0.1. Most hardly moved, and a few by 1 eV or more. Those starts moved HSE06's vertical levels by 0.4 eV, and formation energies in both HSE06 and r²SCAN by 0.2, apart from two sites in Si₃N₄. Where we compared them, HSE06's gaps of such cells lay from about 1.5 eV under measured ones (SiO₂ and AlN) to about 1 over (Nb₂O₅), so whether a level near an edge is in a real film's gap isn't settled.", "check_against_measurements": "In HSE06, eleven vertical levels in amorphous oxides were 0.9 eV from measured absorption, photoemission and detrapping energies (root mean square), which misses our bar of 0.6, though an absorption also has the attraction that these leave out. The error in a change was 1.2 eV, against 2.1 for predicting none. HSE06's thermodynamic levels in two silicate glasses failed against redox potentials in melts: under 80% of pairs were in order, and changes were worse than predicting none. A melt compensates each charge and these cells don't, and the errors follow the defect's charge, by about 1 eV for each unit.", "definitions": "A level is the Fermi level at which two relaxed charges are equal in energy, whatever barrier lies between them. A vertical level keeps the atoms of its first charge, and has no attraction between electron and hole. Each method's edges are its own highest filled and lowest empty levels of the same cell with nothing added. They can be tail states, and they and the film's own traps can lie on the miscoordinated atoms that a fast quench leaves. U is the level at which a charge gains an electron less that at which it loses one. It is given only at sites where every carrier is on or beside the defect, and the spin on the Sb changes in both steps with no bond between anions made or broken, so its mean needn't be the difference of the mean levels. A carrier counts as spread if under about half of it lies in a sphere of 15 atoms' volume. So small a cell can't hold a shallow, hydrogen-like state. A state with no unpaired electron is spin-restricted. Each method has its own state of each charge, which is the lowest that it found, except that one with a spread carrier has to be 0.7 eV lower to count, and one with a carrier trapped elsewhere 0.5 eV. Charges that weren't tried can be lower, as the film itself can trap further carriers. A bond is any contact within 0.45 Å of the covalent radii's sum that no third atom bridges at over 80°. Formation energies have the Fermi level at the method's own valence edge, and exchange atoms with rhombohedral Sb and bcc W. They leave out what the glass itself gained, where undoing the defect shows a gain. If the Sb held all the change, its formal valence would be the charge plus 6. An atom's spin or share is that in its Voronoi cell.", "charges_tried": ["0", "−1", "−2", "−3"], "site": "1 of 6", "place_angstrom": [1.99, 2.05, 2.68], "bonds_of_the_W_that_was_there_in_r2scan": "O at 1.70, O at 1.78, O at 1.91, O at 1.94, O at 2.21, O at 2.23 Å", "the_host_cells_atoms_by_number_of_bonds_in_r2scan": {"O": {"1": 15, "2": 64, "3": 2}, "W": {"4": 1, "5": 11, "6": 15}}, "structure_before_relaxing_made_from_the_r2scan_host": {"lattice_angstrom": [[7.698, -0.561, 0.898], [-0.561, 14.321, 0.004], [0.907, 0.011, 14.801]], "positions_angstrom": {"O1": [1.35, 9.5, 7.92], "O2": [3.73, 1.76, 2.95], "O3": [6.06, 6.35, 1.94], "O4": [3.58, 9.76, 12.14], "O5": [6.29, 10.19, 11.89], "O6": [10.1, 3.61, 9.81], "O7": [5.3, 1.0, 10.21], "O8": [7.81, 2.11, 10.06], "O9": [10.26, 9.09, 4.66], "O10": [-0.92, -0.09, 4.93], "O11": [8.85, 5.37, 15.01], "O12": [6.98, 7.35, 10.54], "O13": [1.47, 10.93, 5.85], "O14": [10.16, 1.88, 11.82], "O15": [6.04, 0.47, 13.98], "O16": [12.64, 7.96, 5.04], "O17": [3.41, 7.59, 2.33], "O18": [2.94, 11.73, 7.85], "O19": [9.33, 4.67, 7.25], "O20": [7.71, 2.51, 12.82], "O21": [6.68, 5.74, 7.9], "O22": [13.32, 10.51, 4.89], "O23": [8.38, 12.3, 5.19], "O24": [4.68, 11.65, 13.75], "O25": [2.79, 12.42, 12.19], "O26": [9.25, 10.91, 2.98], "O27": [7.54, -0.59, 10.08], "O28": [14.45, 11.84, 2.8], "O29": [15.32, 9.04, 5.65], "O30": [7.5, 1.92, 3.49], "O31": [13.77, 7.51, 7.34], "O32": [2.96, 8.09, 13.92], "O33": [8.05, 4.69, 2.91], "O34": [3.86, 0.63, 12.33], "O35": [0.86, 11.74, 9.44], "O36": [11.8, 11.4, 2.44], "O37": [4.53, 11.26, 10.05], "O38": [1.59, 0.71, 1.72], "O39": [5.66, 7.35, 14.58], "O40": [6.41, 5.96, 4.95], "O41": [5.16, 14.16, 3.34], "O42": [6.26, 4.53, 14.89], "O43": [10.97, 11.66, 4.98], "O44": [2.15, 10.61, 14.28], "O45": [1.21, 7.3, 3.85], "O46": [2.71, 8.28, 6.01], "O47": [2.48, 6.06, 0.59], "O48": [1.61, 8.01, 11.43], "O49": [3.02, 2.79, 6.29], "O50": [3.92, 9.3, 8.51], "O51": [3.57, -0.01, 6.26], "O52": [0.04, 13.15, 12.0], "O53": [5.75, 1.41, 7.74], "O54": [0.39, 8.53, 13.76], "O55": [9.5, 4.7, 12.18], "O56": [-0.97, 11.02, 7.58], "O57": [8.79, 0.45, 14.3], "O58": [4.68, 4.62, 6.33], "O59": [1.46, 1.26, 4.37], "O60": [5.32, 12.97, 8.17], "O61": [3.41, 4.15, 13.48], "O62": [2.15, 3.82, 3.98], "O63": [4.08, 6.82, 7.68], "O64": [5.48, 3.75, 3.25], "O65": [5.77, 1.68, 1.38], "O66": [7.61, 4.64, 10.55], "O67": [0.95, 3.47, 14.45], "O68": [15.32, 14.36, 8.68], "O69": [1.82, 7.13, 9.02], "O70": [3.18, 13.22, 14.75], "O71": [7.22, 6.05, 12.89], "O72": [12.82, 10.08, 7.37], "O73": [0.56, 13.01, 6.88], "O74": [9.86, 2.79, 2.2], "O75": [5.25, 1.82, 5.08], "O76": [3.35, 1.48, 8.54], "O77": [2.06, 13.84, 10.21], "O78": [3.59, 6.15, 4.65], "O79": [10.97, 9.08, 1.63], "O80": [5.22, 13.01, 11.88], "O81": [1.01, 10.56, 11.9], "W82": [2.88, 4.51, 5.45], "W83": [3.47, 1.08, 10.26], "W84": [5.54, 6.21, 6.75], "W85": [8.1, 6.28, 11.2], "W86": [1.76, 9.12, 12.82], "W87": [7.0, 0.78, 9.23], "W88": [13.01, 11.81, 3.7], "W89": [4.63, 11.38, 8.18], "W90": [3.36, 11.4, 15.31], "W91": [4.3, 1.49, 6.63], "W92": [13.62, 8.93, 6.13], "W93": [6.47, 5.24, 3.3], "W94": [7.61, 1.66, 14.37], "W95": [0.75, 11.34, 7.63], "W96": [2.8, 7.82, 4.11], "W97": [1.26, 12.29, 11.23], "W98": [5.77, 1.7, 3.2], "W99": [4.83, 11.04, 11.89], "W100": [2.71, 8.23, 7.85], "W101": [3.22, 7.78, 0.5], "W102": [7.18, 5.96, 14.72], "W103": [0.7, -0.03, 5.43], "W104": [4.22, 13.72, 13.23], "W105": [9.05, 3.36, 11.13], "W106": [2.44, 4.53, 14.81], "W107": [9.48, 10.79, 4.98], "Sb108": [1.99, 2.05, 2.68]}}, "gap_in_hse06_ev": 3.86, "gap_in_r2scan_ev": 2.8, "levels": [{"charges": "0/−1", "above_valence_edge_in_hse06_ev": 2.39, "below_conduction_edge_in_hse06_ev": 1.47, "above_valence_edge_in_r2scan_ev": 1.41, "notes_on_hse06": ["Here the spin changes on the atoms beside the Sb, and hardly on the Sb itself."]}, {"charges": "−1/−2", "above_valence_edge_in_hse06_ev": 3.51, "below_conduction_edge_in_hse06_ev": 0.34, "above_valence_edge_in_r2scan_ev": 2.75}, {"charges": "−2/−3", "above_valence_edge_in_hse06_ev": 2.46, "below_conduction_edge_in_hse06_ev": 1.4, "above_valence_edge_in_r2scan_ev": 1.78}, {"charges": "−1/−3", "above_valence_edge_in_hse06_ev": 2.98, "below_conduction_edge_in_hse06_ev": 0.87, "above_valence_edge_in_r2scan_ev": 2.27}], "vertical_levels": [{"from_charge": "0", "to_charge": "−1", "above_valence_edge_in_hse06_ev": 3.84, "below_conduction_edge_in_hse06_ev": 0.02}, {"from_charge": "−2", "to_charge": "−1", "above_valence_edge_in_hse06_ev": 1.42, "below_conduction_edge_in_hse06_ev": 2.44}, {"from_charge": "−2", "to_charge": "−3", "above_valence_edge_in_hse06_ev": 3.79, "below_conduction_edge_in_hse06_ev": 0.06}, {"from_charge": "−3", "to_charge": "−2", "above_valence_edge_in_hse06_ev": 1.26, "below_conduction_edge_in_hse06_ev": 2.59}], "u_by_charge_in_hse06_ev": {"−2": -1.05}, "states_in_hse06": [{"charge": "0", "unpaired_electrons": 1, "carriers": "on or beside the defect", "lowest_of_the_charges_tried_at_fermi_levels": "below 2.39 eV", "formation_energy_in_r2scan_ev": 5.07, "bonds_of_the_added_Sb": "O at 1.94, O at 1.95, O at 1.95, O at 1.97, O at 2.03, O at 2.04 Å", "atoms_with_most_spin": [{"atom": "O38", "spin": 0.97, "from_the_added_atom_angstrom": 1.9, "bonds": "Sb at 1.94 Å"}], "other_minima": [{"uncorrected_energy_over_this_in_hse06_ev": 1.29, "unpaired_electrons": 1}, {"uncorrected_energy_over_this_in_hse06_ev": 1.6, "unpaired_electrons": 1, "carriers": "some trapped elsewhere in the film"}], "unpaired_electrons_tried_in_either_method": [1], "starts": {"HSE06": 3, "r²SCAN": 12}, "largest_force_ev_per_angstrom": 0.038, "relaxed_positions_of_atoms_that_moved_over_0.15_angstrom": {"O17": [3.15, 7.62, 2.32], "O28": [14.41, 11.94, 2.96], "O39": [5.69, 7.42, 14.71], "O41": [4.94, 14.17, 3.34], "O45": [1.07, 7.37, 4.05], "O56": [-0.92, 10.86, 7.64], "O60": [5.32, 12.87, 8.05], "O62": [1.95, 3.76, 4.01], "O78": [3.43, 6.05, 4.5], "W98": [5.53, 1.71, 3.13], "Sb108": [1.72, 2.27, 2.78]}}, {"charge": "−1", "unpaired_electrons": 0, "lowest_of_the_charges_tried_at_fermi_levels": "above 2.39 eV and below 2.98 eV", "formation_energy_in_r2scan_ev": 6.48, "correction_included_in_hse06_ev": -0.01, "bonds_of_the_added_Sb": "O at 1.93, O at 1.93, O at 1.97, O at 1.98, O at 2.04, O at 2.11 Å", "unpaired_electrons_tried_in_either_method": [0], "starts": {"HSE06": 1, "r²SCAN": 8}, "largest_force_ev_per_angstrom": 0.025, "relaxed_positions_of_atoms_that_moved_over_0.15_angstrom": {"O2": [3.73, 1.59, 2.93], "O5": [6.23, 10.27, 11.66], "O7": [5.3, 1.17, 10.32], "O10": [-0.76, 0.03, 4.79], "O12": [7.05, 7.52, 10.65], "O13": [1.05, 10.87, 5.72], "O16": [12.5, 8.24, 4.88], "O17": [3.16, 7.57, 2.29], "O18": [2.91, 11.67, 7.58], "O21": [6.8, 5.95, 7.76], "O22": [13.54, 10.89, 5.06], "O23": [8.19, 12.3, 4.86], "O26": [9.44, 10.91, 2.96], "O27": [7.45, -0.46, 10.05], "O28": [14.78, 11.61, 2.84], "O29": [15.23, 8.95, 5.35], "O30": [7.39, 1.97, 3.6], "O31": [13.71, 7.55, 7.09], "O32": [3.06, 7.99, 13.82], "O36": [12.02, 11.33, 2.39], "O37": [4.36, 11.38, 9.95], "O38": [1.06, 0.46, 2.19], "O41": [5.44, 14.1, 3.21], "O43": [10.77, 11.6, 5.37], "O44": [2.26, 10.5, 14.23], "O45": [1.08, 7.33, 3.99], "O51": [3.55, 0.01, 6.47], "O55": [9.69, 4.73, 12.31], "O56": [-1.0, 10.94, 7.73], "O58": [4.63, 4.77, 6.31], "O59": [1.77, 1.14, 4.62], "O60": [5.28, 12.93, 7.98], "O61": [3.41, 3.98, 13.54], "O66": [7.75, 4.77, 10.66], "O74": [9.85, 2.57, 2.21], "O78": [3.51, 6.12, 4.51], "W84": [5.62, 6.39, 6.65], "W85": [8.2, 6.49, 11.3], "W86": [1.81, 9.3, 13.0], "W87": [6.93, 0.97, 9.33], "W88": [14.56, 12.33, 4.33], "W90": [3.84, 11.43, 15.47], "W92": [13.58, 9.17, 5.86], "W98": [5.59, 1.61, 3.13], "W103": [0.74, 0.05, 5.61], "W105": [9.11, 3.52, 11.21], "Sb108": [1.75, 2.12, 2.89]}}, {"charge": "−2", "unpaired_electrons": 1, "carriers": "on or beside the defect", "formation_energy_in_r2scan_ev": 9.23, "correction_included_in_hse06_ev": 0.07, "bonds_of_the_added_Sb": "O at 1.97, O at 2.02, O at 2.03, O at 2.04, O at 2.13 Å", "atoms_with_most_spin": [{"atom": "Sb108", "spin": 0.4}, {"atom": "O30", "spin": 0.12, "from_the_added_atom_angstrom": 2.1, "bonds": "W at 1.87, Sb at 2.13 Å"}, {"atom": "O74", "spin": 0.12, "from_the_added_atom_angstrom": 2.0, "bonds": "W at 1.82, Sb at 2.02 Å"}, {"atom": "O59", "spin": 0.1, "from_the_added_atom_angstrom": 2.0, "bonds": "W at 1.79, Sb at 2.04 Å"}], "unpaired_electrons_tried_in_either_method": [1], "starts": {"HSE06": 1, "r²SCAN": 10}, "largest_force_ev_per_angstrom": 0.032, "relaxed_positions_of_atoms_that_moved_over_0.15_angstrom": {"O1": [1.48, 9.43, 7.99], "O2": [3.64, 1.64, 2.87], "O6": [10.17, 3.69, 9.93], "O7": [5.3, 1.16, 10.23], "O8": [7.83, 2.27, 10.0], "O9": [10.2, 9.04, 4.81], "O12": [7.18, 7.52, 10.63], "O13": [1.28, 10.78, 5.9], "O17": [3.09, 7.62, 2.35], "O18": [3.02, 11.6, 7.75], "O22": [13.49, 10.5, 4.71], "O23": [8.24, 12.14, 5.37], "O27": [7.49, -0.42, 10.14], "O28": [14.29, 11.31, 2.01], "O29": [15.3, 8.86, 5.56], "O30": [7.29, 1.83, 3.39], "O38": [0.36, -0.49, 2.22], "O39": [5.7, 7.39, 14.73], "O41": [5.04, 14.1, 2.84], "O43": [10.86, 11.59, 5.22], "O45": [1.07, 7.32, 4.13], "O46": [2.81, 8.11, 6.08], "O48": [1.61, 8.12, 11.57], "O50": [4.07, 9.25, 8.52], "O51": [3.63, -0.1, 6.42], "O52": [0.04, 13.22, 11.82], "O55": [9.61, 4.71, 12.33], "O56": [-0.94, 10.84, 7.68], "O59": [1.56, 1.06, 4.48], "O60": [5.4, 12.85, 8.08], "O62": [2.03, 3.71, 4.0], "O63": [4.19, 6.77, 7.8], "O65": [5.65, 1.86, 1.2], "O66": [7.73, 4.79, 10.69], "O69": [2.0, 7.13, 9.16], "O75": [5.19, 1.64, 5.0], "O78": [3.48, 6.03, 4.48], "W85": [8.25, 6.46, 11.36], "W86": [1.76, 9.34, 13.06], "W87": [6.99, 0.93, 9.25], "W88": [13.78, 11.89, 3.52], "W90": [3.65, 11.49, 15.51], "W92": [13.6, 8.99, 5.93], "W98": [5.48, 1.58, 3.0], "Sb108": [1.69, 2.19, 2.79]}}, {"charge": "−3", "unpaired_electrons": 0, "carriers": "on or beside the defect", "lowest_of_the_charges_tried_at_fermi_levels": "above 2.98 eV", "formation_energy_in_r2scan_ev": 11.01, "correction_included_in_hse06_ev": 0.26, "bonds_of_the_added_Sb": "O at 1.98, O at 2.08, O at 2.17, O at 2.24, O at 2.35 Å", "other_minima": [{"uncorrected_energy_over_this_in_hse06_ev": 0.34, "unpaired_electrons": 0}], "unpaired_electrons_tried_in_either_method": [0, 2], "starts": {"HSE06": 2, "r²SCAN": 27}, "largest_force_ev_per_angstrom": 0.03, "relaxed_positions_of_atoms_that_moved_over_0.15_angstrom": {"O1": [1.47, 9.43, 8.04], "O2": [3.68, 1.49, 2.63], "O7": [5.29, 1.17, 10.22], "O8": [7.81, 2.28, 9.99], "O9": [10.19, 9.05, 4.81], "O10": [-0.91, 0.12, 4.71], "O12": [7.17, 7.53, 10.64], "O13": [1.29, 10.75, 5.92], "O16": [12.54, 7.94, 4.93], "O17": [3.07, 7.61, 2.36], "O18": [3.04, 11.57, 7.76], "O19": [9.32, 4.52, 7.18], "O22": [13.47, 10.47, 4.7], "O23": [8.13, 12.05, 5.4], "O27": [7.44, -0.42, 10.1], "O28": [14.26, 11.28, 1.97], "O29": [15.29, 8.82, 5.54], "O30": [7.17, 1.81, 3.5], "O31": [13.68, 7.43, 7.16], "O32": [3.11, 8.14, 13.87], "O33": [8.0, 4.49, 2.94], "O38": [0.4, -0.59, 2.2], "O39": [5.76, 7.43, 14.81], "O40": [6.37, 5.79, 4.92], "O41": [5.07, 14.05, 2.8], "O43": [10.78, 11.64, 5.22], "O45": [1.09, 7.29, 4.14], "O48": [1.63, 8.13, 11.56], "O50": [4.07, 9.22, 8.54], "O51": [3.63, -0.14, 6.52], "O52": [0.03, 13.2, 11.83], "O54": [0.49, 8.55, 13.9], "O55": [9.57, 4.72, 12.33], "O56": [-0.94, 10.84, 7.67], "O59": [1.71, 0.93, 4.54], "O60": [5.45, 12.81, 7.95], "O61": [3.62, 4.24, 13.29], "O62": [2.27, 3.68, 3.93], "O64": [5.31, 3.69, 3.2], "O65": [5.79, 1.87, 1.19], "O66": [7.69, 4.8, 10.71], "O67": [1.16, 3.44, 14.25], "O69": [1.97, 7.12, 9.15], "O71": [7.23, 6.18, 12.98], "O72": [12.92, 9.96, 7.3], "O74": [10.15, 2.9, 1.97], "O75": [4.99, 1.61, 4.95], "W85": [8.24, 6.46, 11.37], "W86": [1.81, 9.33, 13.04], "W87": [6.98, 0.94, 9.22], "W88": [13.79, 11.86, 3.5], "W90": [3.62, 11.52, 15.51], "W92": [13.59, 8.95, 5.9], "W93": [6.43, 5.07, 3.29], "W98": [5.49, 1.54, 3.01], "W105": [9.03, 3.48, 11.23], "W106": [2.64, 4.51, 14.63], "Sb108": [1.8, 2.11, 2.64]}}]}